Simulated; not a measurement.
{"formula": "K2NaTlF6", "space_group": "Fm-3m", "property": "elastic stiffness", "method": {"name": "r²SCAN, from the stresses under strains of about 1% with the atoms relaxed, at 0 K", "program": "dft", "known_error": "In our tests of r²SCAN on semiconductors and insulators without moments, the bulk modulus was typically 6% from the measured one (167 crystals), and the shear modulus 4%, mostly too high (57)."}, "notes": ["The constants are the independent ones, in Voigt's notation.", "The first three moduli are a polycrystal's, as Hill's means of Reuss's and Voigt's bounds, and they give the sound speeds and the Debye temperature. The hydrostatic bulk modulus is a single crystal's, in the limit of zero pressure. The minimum conductivity is Cahill's estimate of what vibrations alone would carry in the same solid fully disordered, at high temperature, and isn't the crystal's.", "An elastically stable crystal can still have unstable vibrations.", "The values leave out spin–orbit coupling.", "The remaining notes are on the crystal's structure and ground state.", "A real form can lie above another if it is made at high pressure or temperature. DFT can also misrank two forms, as r²SCAN puts rutile above anatase, and hcp Co above bcc.", "The gap of a halide in r²SCAN is typically 25 to 35% too narrow, by our tests."], "values": {"bulk_modulus_GPa": 43.6, "shear_modulus_GPa": 21.1, "young_modulus_GPa": 54.6, "poisson_ratio": 0.29, "elastically_stable": true, "elastic_constants_GPa": {"C11": 90.7, "C12": 20.1, "C44": 14.8}, "density_g_per_cm3": 4.24, "hydrostatic_bulk_modulus_GPa": 43.6, "bulk_modulus_bounds_GPa": [43.6, 43.6], "shear_modulus_bounds_GPa": [19.3, 23.0], "universal_anisotropy_index": 0.96, "bulk_over_shear_modulus": 2.06, "young_moduli_along_x_y_z_GPa": [83.4, 83.4, 83.4], "linear_compressibilities_along_x_y_z_per_TPa": [7.64, 7.64, 7.64], "longitudinal_sound_speed_km_per_s": 4.11, "transverse_sound_speed_km_per_s": 2.23, "mean_sound_speed_km_per_s": 2.49, "debye_temperature_K": 292, "minimum_lattice_thermal_conductivity_W_per_m_K": 0.74}, "structure": {"cell": {"a": 8.694}, "sites": [["K", "8c", 0.25, 0.25, 0.25], ["Na", "4a", 0, 0, 0], ["Tl", "4b", 0.5, 0.5, 0.5], ["F", "24e", 0.2525, 0, 0]], "relaxed_in": "r²SCAN", "starting_structure": "a calculated one from the Materials Project"}, "ground_state": {"method": "r²SCAN", "program": "dft", "energy_above_hull_meV_per_atom": 21, "magnetic_order": "none"}, "notes_on_the_results": {"notes": ["The remaining notes are on the crystal's structure and ground state.", "Another structure of this formula, one from Alexandria in space group P2_1/c, lies 21 meV per atom below the crystal."]}, "run_times": {"this_property": ["r²SCAN relaxation in a fixed cell for the elastic constants, 2 runs (10 atoms, 5×5×5 k-mesh, 3 steps): 16 s each on 4 vCPUs (AMD EPYC)."]}}